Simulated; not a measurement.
{"formula": "ZrSe2", "space_group": "P-3m1", "property": "lattice thermal conductivity", "of": {"temperature_K": 300}, "method": {"name": "the phonons' Boltzmann equation with three-phonon, four-phonon and isotope scattering, and wave-like tunnelling between branches, on forces from r²SCAN+rVV10", "program": "The DFT code, phono3py 4.13 and FourPhonon 1.3, with our own scripts for the force constants", "known_error": "In our test of r²SCAN+rVV10 near 300 K on 14 crystals of layers or chains, and none of molecules, it was typically a factor of 1.4 from the measured value, and mostly too high."}, "notes": ["The conductivity is a mean over directions, for the perfect lattice as it is at 0 K, whether or not that survives to this temperature.", "The force constants were fitted to the forces in 96 randomly displaced supercells, with Born charges found by perturbation theory with r²SCAN.", "Across weak bonds the value is the least sure: in three layered crystals, other random supercells moved it by 11 to 24%, and the ratio of the best direction to the worst by up to 37%.", "The strongest bonds set the cubic forces' share, which says little of a loosely held atom.", "The carriers' medians are weighted by the heat that each mode carries, and that of the free path needn't be the product of the other two. These medians follow whichever modes still carry the heat, so more scattering can raise them.", "The carriers' speed along a direction is only its part that way, and the figures that name no direction are of the mean.", "Branches are counted from the lowest at each wavevector.", "The phonons' mesh has 5,733 wavevectors, and a listed mode's share of the heat is that of all its equivalent wavevectors together. The modes nearest Γ also stand for the longer waves that the mesh misses, so their shares, and those of the lowest frequencies, depend on the mesh.", "Tunnelling between branches is in the conductivity, and is left out of the shares of the heat and of the medians. Tunnelling isn't calculated again for any figure in grains, with one isotope or without four-phonon scattering.", "The grains' walls are taken to scatter every phonon.", "Wavevectors q are in the reciprocal axes of the conventional cell."], "caution": "The crystal's structure or ground state is in some doubt; see the notes after the results.", "values": {"conductivity_W_per_m_K": 8.1, "conductivity_by_axis_W_per_m_K": {"a": 11, "b": 11, "c": 2.2}, "isotopically_pure_conductivity_W_per_m_K": 8.2, "conductivity_in_100_nm_grains_W_per_m_K": 4.8, "lattice_thermal_diffusivity_mm2_per_s": 5.2, "isochoric_heat_capacity_MJ_per_m3_K": 1.54, "heat_carriers": {"median_free_path_nm": 53, "median_speed_km_per_s": 2.7, "median_lifetime_ps": 17, "percent_of_heat_capacity_that_carries_half_the_heat": 2.1}, "heat_carriers_along_the_best_direction": {"median_speed_km_per_s": 2.3, "median_lifetime_ps": 16, "percent_of_heat_capacity_that_carries_half_the_heat": 1.2}, "heat_carriers_along_the_worst_direction": {"median_speed_km_per_s": 1.6, "median_lifetime_ps": 46, "percent_of_heat_capacity_that_carries_half_the_heat": 0.23}, "frequency_below_which_heat_is_carried_cm-1": {"50%": 47, "90%": 127}, "percent_of_heat_by_frequency_cm-1": {"0 to 20": 13, "20 to 40": 30, "40 to 60": 20, "60 to 80": 11, "80 to 100": 8, "100 to 120": 7, "120 to 140": 4, "140 to 160": 2, "160 to 180": 2, "over 180": 4}, "percent_of_heat_by_branch": {"1": 18, "2": 30, "3": 42, "4": 2, "5": 0, "6": 1, "7 to 9": 6}, "modes_that_carry_the_most_heat": [{"branch": 3, "at": "q = (1/21, 0, 0)", "equivalent_wavevectors": 6, "frequency_cm-1": 23, "speed_km_per_s": 4.6, "lifetime_ps": 130, "percent_of_heat": 4.0}, {"branch": 3, "at": "q = (1/21, 0, 1/13)", "equivalent_wavevectors": 6, "frequency_cm-1": 23, "speed_km_per_s": 4.4, "lifetime_ps": 150, "percent_of_heat": 3.5}, {"branch": 2, "at": "q = (1/21, 0, 0)", "equivalent_wavevectors": 6, "frequency_cm-1": 14, "speed_km_per_s": 2.9, "lifetime_ps": 280, "percent_of_heat": 3.3}, {"branch": 2, "at": "q = (0, 1/21, 1/13)", "equivalent_wavevectors": 6, "frequency_cm-1": 14, "speed_km_per_s": 2.7, "lifetime_ps": 290, "percent_of_heat": 2.5}, {"branch": 3, "at": "q = (0, 1/21, 1/13)", "equivalent_wavevectors": 6, "frequency_cm-1": 24, "speed_km_per_s": 4.4, "lifetime_ps": 81, "percent_of_heat": 1.8}, {"branch": 3, "at": "q = (0, 0, 1/13)", "equivalent_wavevectors": 2, "frequency_cm-1": 11, "speed_km_per_s": 2.6, "lifetime_ps": 360, "percent_of_heat": 1.0}, {"branch": 2, "at": "q = (1/21, 0, 1/13)", "equivalent_wavevectors": 6, "frequency_cm-1": 16, "speed_km_per_s": 2.8, "lifetime_ps": 110, "percent_of_heat": 1.0}, {"branch": 3, "at": "q = (1/21, 1/21, 1/13)", "equivalent_wavevectors": 12, "frequency_cm-1": 39, "speed_km_per_s": 4.3, "lifetime_ps": 26, "percent_of_heat": 1.0}], "heat_capacity_weighted_anharmonic_linewidth_percent_of_frequency": 1.8, "cubic_forces_at_classical_thermal_displacements_percent_of_harmonic": 18, "four_phonon_percent_of_heat_carrying_phonons_scattering": 7, "tunnelling_percent_of_conductivity": 1}, "structure": {"cell": {"a": 3.788, "c": 6.183}, "sites": [["Zr", "1a", 0, 0, 0], ["Se", "2d", "1/3", "2/3", 0.2537]], "relaxed_in": "r²SCAN+rVV10", "starting_structure": "a calculated one from the Materials Project"}, "ground_state": {"method": "r²SCAN+rVV10", "program": "dft", "energy_above_hull_meV_per_atom": 0, "magnetic_order": "none"}, "notes_on_the_results": {"notes": ["The conductivity would be 8% higher without four-phonon scattering, and 7% lower in the relaxation-time approximation.", "Our own correction for the longest sound waves, which phono3py's mesh samples poorly, gives 8% of the conductivity.", "A separate calculation of its harmonic spectrum, by frozen waves, found no imaginary mode at its own wavevectors.", "The remaining notes are on the crystal's structure and ground state.", "At its size, the gap in r²SCAN+rVV10 is typically 20 to 40% too narrow, by our tests, and can be under half the real one."]}, "run_times": {"this_property": ["Drawing of randomly displaced supercells: 1 s on 4 vCPUs (AMD EPYC).", "r²SCAN+rVV10 single point, 54 runs: from 10 s (27 atoms, 10 k-points) to 59 s (30 atoms, 3×3×3 k-mesh) on 16 vCPUs, summing to 23 min.", "r²SCAN+rVV10 single point, 46 runs: from 22 s (18 atoms, 15 k-points) to 1.7 min (24 atoms, 12 k-points) on 4 vCPUs, summing to 29 min.", "r²SCAN DFPT permittivity and Born charges with their ground state (3 atoms, 320 k-points, 1,568-point k-mesh for the field's response in a reduced basis): 4.8 min on 4 vCPUs (Intel Xeon).", "phono3py and FourPhonon, phonon Boltzmann transport with three-phonon scattering and randomly sampled four-phonon processes, after a fit of force constants to given forces (3 atoms, 5,733 three-phonon q-points): 6.0 min on 16 vCPUs (AMD EPYC).", "Together these used 9.9 vCPU-hours."]}}